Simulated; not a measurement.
{"formula": "MgPtCuIn", "space_group": "F-43m", "property": "plasma frequency and Fermi velocity", "method": {"name": "r²SCAN", "program": "The DFT code and BoltzTraP2 26.3.1", "known_error": "In our tests on 28 metals, its plasma frequencies missed the measured ones by 13% in the median and were mostly too high, most of all in the magnets Fe and FeSn, at 1.7 and 2.6 times the measured."}, "notes": ["BoltzTraP2 interpolated the bands from 120 irreducible k-points. The sums over the Fermi surface are at 300 K, without spin–orbit coupling. The plasma frequency is Drude's, unscreened. All electrons are taken to have one mean free path λ, which isn't calculated. Correlations that make electrons heavier are left out."], "values": {"plasma_frequency_eV": 7.99, "rms_fermi_velocity_1e5_m_per_s": 11.9, "resistivity_times_mean_free_path_1e-16_ohm_m2": 9.2}, "structure": {"cell": {"a": 6.379}, "sites": [["Mg", "4a", 0, 0, 0], ["Pt", "4c", 0.25, 0.25, 0.25], ["Cu", "4d", 0.75, 0.75, 0.75], ["In", "4b", 0.5, 0.5, 0.5]], "relaxed_in": "r²SCAN", "starting_structure": "a calculated one from the Open Quantum Materials Database"}, "ground_state": {"method": "r²SCAN", "program": "dft", "energy_above_hull_meV_per_atom": 63, "magnetic_order": "none"}, "notes_on_the_results": {"notes": ["On their own k-mesh, these sums have 0.28 states per eV and atom at the Fermi level."]}, "run_times": {"this_property": ["r²SCAN single point with band energies, 3 runs (4 atoms, 9×9×9 k-mesh): from 8 s (bands at 47 k-points) to 19 s (bands at 320 k-points) on 4 vCPUs (AMD EPYC), summing to 37 s.", "BoltzTraP2, band interpolation and Boltzmann transport, 2 runs (4 atoms, 3 bands): 7 s (120 irreducible k-points) and 8 s (47 irreducible k-points) on 4 vCPUs (Intel Xeon).", "Together these used 3.5 vCPU-minutes."]}}